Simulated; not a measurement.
{"formula": "RbH", "space_group": "Fm-3m", "property": "Seebeck coefficient against doping and temperature", "of": {"carriers": "electrons"}, "method": {"name": "Boltzmann equation at a constant relaxation time, on HSE06's bands with spin–orbit coupling, as our own script fitted them to its levels and r²SCAN's", "program": "The DFT code and BoltzTraP2 26.3.1", "known_error": "In our only tests with gaps over 1 eV in r²SCAN, on three oxides and TiCoSb, whose gaps reach 2.2 eV, it fell short of all 14 measured coefficients, typically by a third."}, "notes": ["BoltzTraP2 interpolated the bands from 114 k-points that symmetry leaves distinct, and misses further points near the edges by about 1 meV.", "Each mass is that of one parabolic band with as many electrons and the same conductivity or Seebeck coefficient.", "While one sign of carrier conducts, the coefficient depends on how the relaxation time changes with energy, and not on its length. The second set of values has scattering in proportion to the density of states, which in doped crystals missed measurements by more, nearly always falling short, and sometimes had the wrong sign.", "The highest power factor is sought among the dopings of 10¹⁷ to 10²¹ per cm³ that give the coefficient the carriers' own sign, and leave the Fermi level within 0.5 eV of the gap.", "Doping only moves the Fermi level in the static crystal's bands, which is crude at 10²¹ per cm³. Phonon drag and polarons are left out, and whether the crystal can be so doped or so heated isn't calculated.", "The remaining notes are on the crystal's structure and ground state.", "The gap in r²SCAN+rVV10 is typically 20 to 30% too narrow, by our tests."], "caution": "The crystal's structure or ground state is in some doubt; see the notes after the results.", "values": {"net_doping_per_cm3": [1e+18, 1e+19, 1e+20, 1e+21], "seebeck_coefficient_microvolt_per_K": {"300 K": [-520, -324, -144, -38], "600 K": [-611, -413, -222, -74], "900 K": [-664, -466, -272, -106]}, "seebeck_coefficient_with_scattering_by_density_of_states_microvolt_per_K": {"300 K": [-471, -277, -108, -22], "600 K": [-562, -365, -178, -46], "900 K": [-615, -417, -225, -69]}, "conductivity_over_relaxation_time_1e18_per_ohm_m_s": {"300 K": [0.059, 0.58, 5.8, 54], "600 K": [0.057, 0.57, 5.7, 53], "900 K": [0.056, 0.56, 5.5, 52]}, "fermi_level_above_the_conduction_band_bottom_eV": {"300 K": [-0.09, -0.03, 0.05, 0.28], "600 K": [-0.24, -0.12, 0.02, 0.27], "900 K": [-0.41, -0.23, -0.04, 0.26]}, "conductivity_mass_in_electron_masses": {"300 K": [0.48, 0.48, 0.49, 0.53], "600 K": [0.49, 0.49, 0.5, 0.53], "900 K": [0.51, 0.51, 0.51, 0.54]}, "seebeck_mass_in_electron_masses": {"300 K": [1.2, 1.2, 1.2, 1.3], "600 K": [1.2, 1.2, 1.2, 1.3], "900 K": [1.3, 1.3, 1.3, 1.3]}, "highest_power_factor_over_relaxation_time_1e10_W_per_m_K2_s": {"300 K": 12, "600 K": 33, "900 K": 60}, "doping_at_that_power_factor_per_cm3": {"300 K": 1e+20, "600 K": 3e+20, "900 K": 6e+20}, "seebeck_coefficient_at_that_power_factor_microvolt_per_K": {"300 K": -129, "600 K": -135, "900 K": -136}, "gap_of_these_bands_eV": 3.9}, "structure": {"cell": {"a": 5.948}, "sites": [["Rb", "4a", 0, 0, 0], ["H", "4b", 0.5, 0.5, 0.5]], "relaxed_in": "r²SCAN+rVV10", "starting_structure": "a measured one, of the deuterated compound, from the Crystallography Open Database"}, "ground_state": {"method": "r²SCAN+rVV10", "program": "dft", "energy_above_hull_meV_per_atom": 0, "magnetic_order": "none"}, "notes_on_the_results": {"notes": ["The bands are r²SCAN's, corrected by a fit to HSE06's own levels at 58 k-points. Near the edges the fit misses a point that is left out of it by about 1 meV, on average.", "The bands have a gap of 3.90 eV, against a gap of 3.31 eV in r²SCAN with spin–orbit coupling.", "Within 0.3 eV of their bottom, the conduction bands have minima at L (4 valleys). Valleys with a barrier of under 15 meV between them count as one.", "The remaining notes are on the crystal's structure and ground state.", "Learned potentials relaxed some other structures of this formula and put them higher, and DFT didn't calculate them, so one may still be lower."]}, "run_times": {"this_property": ["r²SCAN single point, 2 runs (2 atoms): 3 s (6×6×6 k-mesh) and 4 s (9×9×9 k-mesh) on 4 vCPUs (AMD EPYC).", "r²SCAN single point with band energies, 2 runs (2 atoms, 6×6×6 k-mesh): 4 s (bands at 47 k-points) and 4 s (bands at 3 k-points) on 4 vCPUs.", "r²SCAN+SOC single point with band energies, 4 runs (2 atoms, 6×6×6 k-mesh): from 5 s (bands at 34 k-points) to 7 s (bands at 69 k-points) on 4 vCPUs (AMD EPYC), summing to 23 s.", "Gaussian-process model of a hybrid's correction to the bands, 3 runs: 1 s each on 4 vCPUs (AMD EPYC), summing to 3 s.", "HSE06+SOC single point with band energies, 2 runs (2 atoms, 5×5×5 k-mesh, light settings): 6 s (bands at 28 k-points) and 9 s (bands at 20 k-points) on 16 vCPUs (AMD EPYC).", "BoltzTraP2, band interpolation and Boltzmann transport (2 atoms, 2 bands, 114 irreducible k-points): 5 s on 4 vCPUs (AMD EPYC).", "BoltzTraP2, band interpolation and search for valleys (2 atoms, 2 bands, 114 irreducible k-points): 3 s on 4 vCPUs (AMD EPYC).", "Together these used 7.3 vCPU-minutes."]}}